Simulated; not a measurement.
{"material": "amorphous Ge₀.₆Ti₀.₄O₂ on GaN", "family": "amorphous insulators on GaN and silicon carbide", "design": {"channel": "GaN", "host": "Ge", "guest": "Ti", "share": 0.4, "nitrogen": 0}, "what": "one cell of amorphous Ge₀.₆Ti₀.₄O₂", "formula": "Ti15Ge22O74", "method": "Quenched from the melt with the learned potential PET-MAD, which also gave the vibrations, and relaxed with its cell in r²SCAN (our DFT code). The gap with vibrations is from one snapshot, so its difference from the gap at rest is noisy. A gap is at Γ. It passes over one filled level for every 20 anions, and up to as many empty ones that are spread over fewer than ten atoms. The optical permittivity is from r²SCAN in VASP.", "check_against_measurements": {"summary": "Barriers for holes were compared with 18 photoemission values from three groups, mostly of simple oxides on GaN. A change of insulator within one group's values was 0.63 eV off, against 1.03 eV for predicting no change, but among the metal oxides alone it was hardly better than predicting no change. Barriers for electrons failed the same check (1.6 eV off, no better than no change), and oxynitrides, the interface's own dipole and the other properties are unchecked.", "properties": {"barrier for holes": {"bar": "missed, with an error in a change of 0.63 eV, where 0.5 was allowed and predicting no change gives 1.03", "least_change_taken_as_resolved": "0.65 eV"}}, "failed": {"barrier for electrons": "an error in a change of 1.63 eV, against a bar of 0.50 and 1.60 for predicting no change"}}, "known_limit": "Against 12 measured cases on GaN and SiC, ten of this method's conduction edges were within about 0.8 eV, as often high as low. MgO's was about 3 eV too low, and that of an oxide of Al and Ti 1.5 eV too high. So a change in the barrier for electrons between insulators was no better than predicting none.", "caveats": ["By our own rule, a cell is partly crystallised if its cations' strongest Bragg peak is over half a perfect crystal's. Glassy ones have 0.15 to 0.4 of it, and some lie between.", "The hybrid's gaps of these glasses can miss those of real films by about 2 eV either way. Silica's is 9.9 eV against a measured 8.9 (Afanas'ev and Stesmans, 2000), and MgO's barriers on GaN are 2.3 eV for holes and 0.1 for electrons, against a measured 1.2 and 2.8 (Supardan and colleagues, 2019)."], "quench_ps": 14.7, "partly_crystallised": false, "density_g_cm3": 3.254, "optical_permittivity_zz": 3.091, "gap_ev": {"r2scan": 3.927, "hse06": 5.213, "dielectric_dependent_pbe0": 6.762, "dielectric_dependent_pbe0_with_vibrations": 6.55}, "cations": {"Ge": {"anions_around": 4.045, "median_bond_angstrom": 1.743}, "Ti": {"anions_around": 4.6, "median_bond_angstrom": 1.826}}, "largest_force_left_ev_angstrom": 0.034, "structure_from_learned_potential": {"lattice_angstrom": [[12.117, 0.0, 0.0], [0.0, 12.117, 0.0], [0.0, 0.0, 12.117]], "sites_fractional": [["O", 0.7902, 0.3752, 0.8442], ["Ge", 0.0882, 0.5373, 0.6753], ["O", 0.1867, 0.0586, 0.224], ["O", 0.0323, 0.2109, 0.3359], ["Ge", 0.5416, 0.5883, 0.7899], ["O", 0.1321, 0.9479, 0.7765], ["Ge", 0.323, 0.1911, 0.747], ["O", 0.5489, 0.7107, 0.8612], ["O", 0.8182, 0.8812, 0.3615], ["Ti", 0.7015, 0.4018, 0.1846], ["O", 0.1184, 0.7664, 0.3633], ["O", 0.7936, 0.1043, 0.7222], ["O", 0.5707, 0.4721, 0.864], ["Ti", 0.1188, 0.9813, 0.1173], ["O", 0.0125, 0.9849, 0.3824], ["O", 0.2035, 0.1773, 0.8263], ["O", 0.6693, 0.3502, 0.0496], ["Ti", 0.5616, 0.6166, 0.526], ["Ge", 0.5731, 0.0431, 0.5162], ["O", 0.3085, 0.7979, 0.7123], ["O", 0.9751, 0.6697, 0.1781], ["Ge", 0.6251, 0.1912, 0.3105], ["Ge", 0.3083, 0.0808, 0.4913], ["O", 0.3983, 0.6687, 0.0399], ["Ti", 0.7354, 0.8219, 0.4718], ["O", 0.1406, 0.5223, 0.2947], ["O", 0.6569, 0.0975, 0.4123], ["O", 0.332, 0.4602, 0.9429], ["Ge", 0.9003, 0.9754, 0.2894], ["Ti", 0.7577, 0.1037, 0.1201], ["O", 0.1683, 0.5991, 0.0624], ["O", 0.7732, 0.8769, 0.9392], ["O", 0.8362, 0.1055, 0.2786], ["O", 0.1754, 0.4634, 0.7708], ["O", 0.0543, 0.4557, 0.5581], ["Ti", 0.7827, 0.0132, 0.8472], ["O", 0.44, 0.0301, 0.4632], ["Ti", 0.1035, 0.8903, 0.4485], ["O", 0.6472, 0.7029, 0.4418], ["Ge", 0.5606, 0.1111, 0.7709], ["O", 0.2024, 0.3026, 0.2157], ["Ge", 0.4727, 0.77, 0.9698], ["Ti", 0.7135, 0.8267, 0.0826], ["O", 0.0145, 0.6651, 0.6614], ["O", 0.2109, 0.6005, 0.6065], ["O", 0.7987, 0.6913, 0.0145], ["O", 0.0007, 0.7491, 0.9506], ["Ti", 0.6571, 0.3529, 0.8994], ["Ge", 0.1238, 0.7306, 0.0215], ["O", 0.291, 0.1516, 0.6145], ["O", 0.872, 0.2126, 0.1005], ["O", 0.9739, 0.5001, 0.7736], ["O", 0.5981, 0.2329, 0.8378], ["Ge", 0.307, 0.5584, 0.0456], ["O", 0.5471, 0.4794, 0.4697], ["O", 0.0872, 0.1275, 0.0356], ["O", 0.4258, 0.6784, 0.5465], ["O", 0.8302, 0.5342, 0.5805], ["O", 0.9512, 0.606, 0.4032], ["O", 0.8139, 0.6742, 0.7846], ["O", 0.8953, 0.383, 0.4006], ["O", 0.5668, 0.8252, 0.0616], ["O", 0.0089, 0.0699, 0.6447], ["Ge", 0.3238, 0.6722, 0.6465], ["O", 0.622, 0.1421, 0.1754], ["O", 0.7528, 0.0953, 0.9694], ["Ge", 0.9623, 0.1944, 0.9934], ["Ti", 0.487, 0.4103, 0.3534], ["Ge", 0.3116, 0.4495, 0.802], ["O", 0.7412, 0.7366, 0.2043], ["O", 0.5081, 0.2624, 0.3527], ["O", 0.6113, 0.6019, 0.6672], ["O", 0.9965, 0.3188, 0.9288], ["O", 0.9012, 0.8958, 0.7805], ["O", 0.4185, 0.0977, 0.8015], ["Ge", 0.8364, 0.644, 0.1495], ["Ti", 0.8668, 0.7653, 0.8889], ["Ge", 0.8984, 0.1623, 0.6448], ["Ti", 0.8897, 0.2352, 0.3705], ["O", 0.3926, 0.8744, 0.9145], ["O", 0.2647, 0.1817, 0.3987], ["O", 0.9474, 0.2873, 0.6935], ["O", 0.2102, 0.7408, 0.902], ["O", 0.3707, 0.3286, 0.7521], ["O", 0.0409, 0.8557, 0.579], ["O", 0.393, 0.569, 0.7485], ["O", 0.8642, 0.1828, 0.5055], ["O", 0.5661, 0.1333, 0.6278], ["O", 0.7584, 0.9545, 0.1471], ["Ge", 0.9333, 0.4882, 0.4877], ["Ge", 0.9309, 0.3707, 0.8099], ["Ge", 0.246, 0.4317, 0.2632], ["Ti", 0.2609, 0.8625, 0.8433], ["O", 0.2287, 0.9625, 0.4825], ["O", 0.639, 0.9178, 0.5384], ["O", 0.8061, 0.5061, 0.1726], ["O", 0.193, 0.9697, 0.9658], ["O", 0.1533, 0.8296, 0.1205], ["O", 0.9573, 0.0936, 0.8825], ["Ge", 0.8707, 0.6538, 0.6536], ["Ge", 0.1676, 0.1853, 0.2936], ["O", 0.3372, 0.4857, 0.1645], ["O", 0.7344, 0.2917, 0.2943], ["Ge", 0.0109, 0.934, 0.693], ["O", 0.5745, 0.4552, 0.237], ["Ti", 0.0552, 0.6435, 0.3068], ["Ti", 0.1181, 0.0709, 0.8833], ["O", 0.8222, 0.7678, 0.5771], ["O", 0.6347, 0.9962, 0.8124], ["O", 0.9772, 0.9613, 0.1644], ["O", 0.3401, 0.4261, 0.3716]]}, "structure_after_r2scan": {"lattice_angstrom": [[12.134, 0.041, 0.187], [0.041, 12.041, -0.142], [0.187, -0.142, 12.227]], "sites_fractional": [["O", 0.7893, 0.3671, 0.8384], ["Ge", 0.0832, 0.5437, 0.6794], ["O", 0.1872, 0.0571, 0.2236], ["O", 0.0328, 0.2066, 0.3409], ["Ge", 0.5391, 0.5874, 0.786], ["O", 0.1321, 0.9462, 0.7805], ["Ge", 0.322, 0.1883, 0.744], ["O", 0.5442, 0.7075, 0.8638], ["O", 0.8193, 0.8779, 0.3582], ["Ti", 0.7063, 0.398, 0.1811], ["O", 0.1207, 0.7624, 0.3576], ["O", 0.7976, 0.1057, 0.7297], ["O", 0.5691, 0.4696, 0.8544], ["Ti", 0.1187, 0.9842, 0.1157], ["O", 0.0131, 0.9796, 0.3873], ["O", 0.2031, 0.1789, 0.8272], ["O", 0.6699, 0.3528, 0.0457], ["Ti", 0.5599, 0.6209, 0.5245], ["Ge", 0.5752, 0.0499, 0.5182], ["O", 0.322, 0.8054, 0.717], ["O", 0.973, 0.6722, 0.1773], ["Ge", 0.6275, 0.196, 0.3143], ["Ge", 0.3094, 0.0794, 0.4888], ["O", 0.3925, 0.6679, 0.0447], ["Ti", 0.7362, 0.8232, 0.4714], ["O", 0.1371, 0.5193, 0.288], ["O", 0.6602, 0.1093, 0.4185], ["O", 0.3296, 0.4632, 0.9309], ["Ge", 0.9049, 0.975, 0.2948], ["Ti", 0.7601, 0.0985, 0.1237], ["O", 0.163, 0.5988, 0.0567], ["O", 0.7727, 0.8726, 0.94], ["O", 0.8378, 0.1042, 0.2831], ["O", 0.1746, 0.4595, 0.7588], ["O", 0.0539, 0.4664, 0.5579], ["Ti", 0.7814, 0.0099, 0.848], ["O", 0.4453, 0.037, 0.4628], ["Ti", 0.1084, 0.8859, 0.4467], ["O", 0.6488, 0.705, 0.4409], ["Ge", 0.5597, 0.1083, 0.7741], ["O", 0.2052, 0.2976, 0.2192], ["Ge", 0.4694, 0.7675, 0.9755], ["Ti", 0.7116, 0.8215, 0.0828], ["O", 0.0036, 0.6711, 0.6751], ["O", 0.2032, 0.6183, 0.618], ["O", 0.8029, 0.6869, 0.0133], ["O", 0.0022, 0.7519, 0.9471], ["Ti", 0.6554, 0.3529, 0.8973], ["Ge", 0.1225, 0.7315, 0.0163], ["O", 0.2842, 0.1424, 0.6161], ["O", 0.8686, 0.2132, 0.104], ["O", 0.9726, 0.5002, 0.7791], ["O", 0.5942, 0.228, 0.8475], ["Ge", 0.3018, 0.5567, 0.0392], ["O", 0.5465, 0.4823, 0.4684], ["O", 0.0844, 0.13, 0.0379], ["O", 0.422, 0.6804, 0.5432], ["O", 0.8275, 0.5384, 0.5817], ["O", 0.9485, 0.6067, 0.4014], ["O", 0.7997, 0.6773, 0.7853], ["O", 0.8953, 0.3821, 0.4072], ["O", 0.5651, 0.8197, 0.0648], ["O", 0.0096, 0.0613, 0.6406], ["Ge", 0.3241, 0.6779, 0.6495], ["O", 0.6254, 0.1412, 0.1811], ["O", 0.7539, 0.0894, 0.9738], ["Ge", 0.9609, 0.1973, 0.9958], ["Ti", 0.4888, 0.4159, 0.3507], ["Ge", 0.3091, 0.4494, 0.7922], ["O", 0.7361, 0.7308, 0.2016], ["O", 0.5068, 0.2667, 0.3524], ["O", 0.608, 0.6081, 0.6632], ["O", 0.9911, 0.3226, 0.9326], ["O", 0.9028, 0.8932, 0.7803], ["O", 0.4159, 0.0942, 0.7978], ["Ge", 0.8374, 0.6411, 0.1464], ["Ti", 0.8671, 0.7624, 0.8872], ["Ge", 0.9029, 0.1589, 0.6479], ["Ti", 0.8899, 0.2332, 0.3774], ["O", 0.3928, 0.8756, 0.9254], ["O", 0.2644, 0.1814, 0.4015], ["O", 0.9591, 0.2818, 0.6967], ["O", 0.2148, 0.7403, 0.8993], ["O", 0.3708, 0.3259, 0.7432], ["O", 0.0553, 0.8497, 0.5802], ["O", 0.3922, 0.5691, 0.742], ["O", 0.8664, 0.1806, 0.5117], ["O", 0.5699, 0.1367, 0.6339], ["O", 0.7565, 0.9494, 0.1477], ["Ge", 0.9336, 0.4924, 0.4889], ["Ge", 0.9326, 0.3688, 0.811], ["Ge", 0.247, 0.4309, 0.2573], ["Ti", 0.2666, 0.8656, 0.8491], ["O", 0.2357, 0.9582, 0.4702], ["O", 0.6398, 0.9231, 0.5363], ["O", 0.8119, 0.5015, 0.1679], ["O", 0.1955, 0.9731, 0.9655], ["O", 0.1518, 0.8321, 0.1148], ["O", 0.9602, 0.0945, 0.8849], ["Ge", 0.8616, 0.6604, 0.6552], ["Ge", 0.1696, 0.1832, 0.2979], ["O", 0.3314, 0.4765, 0.1498], ["O", 0.7366, 0.2946, 0.2958], ["Ge", 0.0166, 0.9285, 0.6947], ["O", 0.5797, 0.4568, 0.2355], ["Ti", 0.0521, 0.6422, 0.3023], ["Ti", 0.1184, 0.0718, 0.8846], ["O", 0.8209, 0.7745, 0.5779], ["O", 0.6347, 0.9934, 0.813], ["O", 0.9768, 0.964, 0.1661], ["O", 0.3414, 0.437, 0.3616]]}, "run_times": ["r²SCAN and HSE06 on the channel's crystal in our DFT code (4 atoms): 11 s on 16 vCPUs (Intel Xeon).", "melt, quench and vibrations of the glass with PET-MAD, 6 runs (111 atoms): 1,982 to 6,441 s each on 4 vCPUs (AMD EPYC).", "r²SCAN relaxation of the glass in our DFT code, 6 runs (111 atoms): 263 to 466 s each on 16 vCPUs (Intel Xeon).", "levels of the glass in our DFT code, once with HSE06 and twice with dielectric-dependent PBE0, 6 runs (111 atoms): 652 to 843 s each on 16 vCPUs (Intel Xeon).", "melt and quench of the insulator on the channel with PET-MAD, 10 runs (297 atoms): 1,392 to 2,674 s each on 16 vCPUs (AMD EPYC).", "r²SCAN relaxation of the stack in our DFT code, 10 runs (387 atoms): 371 to 1,513 s each on 16 vCPUs (AMD EPYC, Intel Xeon)."]}